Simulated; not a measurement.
{"formula": "HfZr3Rh2", "space_group": "P4mm", "property": "electric field gradients and quadrupole couplings", "method": {"name": "r²SCAN", "program": "dft", "known_error": "In our tests on 74 crystals, 83 quadrupole couplings of various elements lay typically 10% from the measured ones, and within 25% four times in five, though small ones can be far off."}, "notes": ["The gradients are for atoms at rest. Vzz is the tensor's principal value of largest size. A coupling is the size of eQVzz/h, for the isotope's tabulated quadrupole moment Q (Stone, IAEA, INDC(NDS)-0833, 2021). A site's number counts its element's sites in the structure's order.", "Spin–orbit coupling is left out, which can move the gradients at and beside Hf. In our tests it moved some heavy elements' by next to nothing, and Bi's in Bi₂Se₃ by over half."], "structure": {"cell": {"a": 3.288, "c": 10.595}, "sites": [["Hf", "1a", 0, 0, 0], ["Zr", "1a", 0, 0, 0.3073], ["Zr", "1b", 0.5, 0.5, 0.4998], ["Zr", "1b", 0.5, 0.5, 0.8104], ["Rh", "1a", 0, 0, 0.6534], ["Rh", "1b", 0.5, 0.5, 0.1505]], "relaxed_in": "r²SCAN", "starting_structure": "a calculated one from the Open Quantum Materials Database"}, "values": {"sites": {"Hf": {"Vzz_1e21_V_per_m2": 8.25, "asymmetry": 0.0, "Vzz_axis": "along c", "isotope": "177Hf", "quadrupole_coupling_size_MHz": 672, "highest_NQR_line_MHz": 144}, "Zr1": {"Vzz_1e21_V_per_m2": 2.92, "asymmetry": 0.0, "isotope": "91Zr", "quadrupole_coupling_size_MHz": 12.4, "highest_NQR_line_MHz": 3.73}, "Zr2": {"Vzz_1e21_V_per_m2": 2.91, "asymmetry": 0.0, "isotope": "91Zr", "quadrupole_coupling_size_MHz": 12.4, "highest_NQR_line_MHz": 3.72}, "Zr3": {"Vzz_1e21_V_per_m2": 2.86, "asymmetry": 0.0, "isotope": "91Zr", "quadrupole_coupling_size_MHz": 12.2, "highest_NQR_line_MHz": 3.65}, "Rh1": {"Vzz_1e21_V_per_m2": -2.32, "asymmetry": 0.0}, "Rh2": {"Vzz_1e21_V_per_m2": -2.28, "asymmetry": 0.0}}}, "ground_state": {"method": "r²SCAN", "program": "dft", "energy_above_hull_meV_per_atom": 14, "magnetic_order": "none"}, "notes_on_the_results": {"notes": ["At Zr1, Zr2, Zr3, Rh1 and Rh2, a coarser mesh of k-points may change the gradient by up to a quarter, or by 0.04 × 10²¹ V/m² where it is small."]}, "run_times": {"this_property": ["r²SCAN single point with electric field gradients (6 atoms, 3,380 k-points): 13 s on 16 vCPUs (AMD EPYC).", "r²SCAN single point with electric field gradients (6 atoms, 1,568 k-points): 38 s on 4 vCPUs (AMD EPYC).", "Together these used 6.0 vCPU-minutes."]}}